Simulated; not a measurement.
{"formula": "Ag2PS3", "space_group": "P2_12_12_1", "property": "band gap", "method": {"name": "HSE06, without phonons or spin–orbit coupling, but for the values that name the coupling", "program": "dft", "known_error": "In our tests on 80 compounds of Cu or Ag, HSE06 missed the measured gap by 0.35 eV on average, and was usually too narrow."}, "notes": ["Coordinates of k are in the reciprocal axes of the conventional cell."], "structure": {"cell": {"a": 6.293, "b": 11.113, "c": 14.146}, "sites": [["Ag", "4a", -0.0275, 0.1884, 0.3877], ["Ag", "4a", 0.0849, 0.1438, 0.6091], ["Ag", "4a", 0.0944, 0.8768, 0.6363], ["Ag", "4a", 0.2108, 0.7934, 0.3769], ["P", "4a", 0.0692, 0.5025, 0.4581], ["P", "4a", 0.1124, 0.4702, 0.2984], ["S", "4a", 0.086, 0.166, 0.0341], ["S", "4a", 0.1056, 0.8628, 0.991], ["S", "4a", 0.139, 0.4868, 0.0156], ["S", "4a", 0.1809, 0.9685, 0.2606], ["S", "4a", 0.2164, 0.3845, 0.7511], ["S", "4a", 0.235, 0.6904, 0.7872]], "relaxed_in": "r²SCAN", "starting_structure": "a measured one from the Crystallography Open Database"}, "values": {"band_gap_eV": 2.55, "gap_type": "indirect", "valence_top_at": "zone-boundary point k = (0.5, 0.5, 0)", "conduction_bottom_at": "Γ", "least_direct_gap_eV": 2.58, "least_direct_gap_at": "Γ", "band_gap_with_spin_orbit_eV": 2.53}, "ground_state": {"method": "r²SCAN", "program": "dft", "energy_above_hull_meV_per_atom": 0, "band_gap_eV": 1.88, "magnetic_order": "none"}, "notes_on_the_results": {"notes": ["The gap with spin–orbit coupling is HSE06's, less the 0.02 eV that the coupling takes from the gap in r²SCAN on this structure."]}, "run_times": {"this_property": ["HSE06 single point with band energies (48 atoms, 8 k-points, bands at 6 k-points): 1.9 min on 32 vCPUs (AMD EPYC).", "r²SCAN+SOC single point with band energies (48 atoms, 12 k-points, with a search for the band edges over many further k-points): 9.9 min on 16 vCPUs (AMD EPYC).", "Together these used 3.6 vCPU-hours.", "Of these, the runs added for a study of the band edges with spin–orbit coupling (methods run: r²SCAN+SOC) used 2.6 vCPU-hours.", "A calculation may also rest on runs that weren't added for it."]}}